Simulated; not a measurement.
{"formula": "C10H16Li4N2O10", "space_group": "P-1", "property": "band gap under pressure", "method": {"name": "r²SCAN+rVV10, from cells of slightly less and more volume with the shape and atoms relaxed, at 0 K", "program": "dft", "known_error": "In our tests of r²SCAN on nine mostly stiff crystals without moments, the gap's dE/d ln V was on average 1.0 eV from the measured one and its dE/dP 7 meV per GPa, though a soft crystal's error per GPa can be many times that."}, "notes": ["The remaining notes are on the crystal's structure and ground state.", "The gap in r²SCAN+rVV10 is typically 20 to 30% too narrow, by our tests."], "caution": "The crystal's structure or ground state is in some doubt; see the notes after the results.", "values": {"gap_slope_with_pressure_meV_per_GPa": null, "gap_slope_with_log_volume_eV": null, "least_direct_gap_slope_with_log_volume_eV": null, "hydrostatic_bulk_modulus_GPa": null}, "structure": {"cell": {"a": 5.383, "b": 8.376, "c": 8.357, "alpha": 90.74, "beta": 92.82, "gamma": 111.86}, "sites": [["Li", "2i", 0.0876, 0.3043, 0.408], ["Li", "2i", 0.1112, 0.9143, 0.3583], ["C", "2i", 0.0388, 0.0968, 0.01], ["C", "2i", 0.0261, 0.4267, 0.736], ["C", "2i", 0.1561, 0.3676, 0.877], ["C", "2i", 0.3362, 0.0141, 0.7065], ["C", "2i", 0.379, 0.1716, 0.8142], ["O", "2i", 0.0522, 0.6709, 0.389], ["O", "2i", 0.0016, 0.5682, 0.7533], ["O", "2i", 0.1125, 0.9443, 0.6292], ["O", "2i", 0.4563, 0.3236, 0.4282], ["O", "2i", 0.4692, 0.0328, 0.3025], ["N", "2i", 0.1322, 0.1875, 0.8618], ["H", "2i", -0.0658, 0.6124, 0.014], ["H", "2i", 0.1346, 0.8744, 0.9577], ["H", "2i", 0.1932, 0.1468, 0.1088], ["H", "2i", 0.3661, 0.4571, 0.8886], ["H", "2i", 0.4866, 0.2817, 0.7425], ["H", "2i", 0.6164, 0.3759, 0.4978], ["H", "2i", 0.4847, 0.2243, 0.3794], ["H", "2i", 0.5146, 0.1733, 0.9178]], "relaxed_in": "r²SCAN+rVV10", "starting_structure": "a measured one from the Crystallography Open Database"}, "ground_state": {"method": "r²SCAN+rVV10", "program": "dft", "energy_above_hull_meV_per_atom": 122, "band_gap_eV": 4.85, "magnetic_order": "none"}, "notes_on_the_results": {"notes": ["Under pressure the structure rearranges, with atoms moving by up to 0.16 Å, so the numbers that follow may be far off, and don't count as results. With 2% less and more volume (steps of 0.02 in ln V), and the shape and atoms relaxed, the pressure changes by +0.34 and −0.20 GPa, which is a bulk modulus of 13.3 GPa. Each 1% of volume changes a by −0.01%, b by 0.17% and c by 0.42%, and the angles too. The r²SCAN+rVV10 gap changes by −52 meV when squeezed and by +29 meV when stretched. Those make no single slope, as the bottom of the conduction bands moves to another k-point when squeezed. The squeezed side alone gives a dE/d ln V of 2.62 eV and the stretched side 1.47, and neither counts as a result. The least direct gap changes by −35 meV when squeezed and by +43 meV when stretched, so its dE/d ln V is 1.95 eV and its dE/dP is −145.9 meV per GPa.", "The remaining notes are on the crystal's structure and ground state.", "The crystal's relaxation moved far from the starting structure.", "Its volume ends 8% smaller than in the measured structure from which it began."]}, "run_times": {"this_property": ["r²SCAN+rVV10 relaxation in a fixed cell, 11 runs (42 atoms, 126 k-points): from 28 s (4 steps) to 59 s (8 steps) on 16 vCPUs (AMD EPYC), summing to 8.7 min.", "r²SCAN+rVV10 single point with band energies, 3 runs (42 atoms): from 8 s (32 k-points, bands at 71 k-points) to 15 s (32 k-points, bands at 70 k-points) on 16 vCPUs (AMD EPYC), summing to 36 s.", "Together these used 2.5 vCPU-hours."]}}